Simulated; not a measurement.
{"formula": "Li2ZnNpF8", "space_group": "Cmmm", "property": "band gap", "method": {"name": "HSE06, without phonons or spin–orbit coupling", "program": "dft", "known_error": "We have no test on such magnets, and in our tests on four magnetic dioxides of actinides HSE06 missed the measured gap by 0.3 eV on average."}, "notes": ["HSE06 with spin–orbit coupling isn't set up here for magnets.", "Spin–orbit coupling, which is left out, splits a partly filled f shell, and may change this gap markedly.", "Coordinates of k are in the reciprocal axes of the conventional cell.", "The remaining notes are on the crystal's structure and ground state.", "A partly filled 5f shell has several states in r²SCAN, and a calculation can end in one that is up to 0.1 eV per atom above the lowest, with another gap and another ranking of the magnetic orders.", "The ground state's moments on neptunium are the spins alone, without the orbital moments that spin–orbit coupling brings. The real moments on neptunium, and their order, may be quite different, or they may vanish.", "r²SCAN puts the filled 5f levels of neptunium too high and the empty ones too low, so the real gap may be much wider than r²SCAN's, as it was by 1.5 to 2 eV in our tests of three dioxides.", "r²SCAN can choose the wrong magnetic order, or give one to a crystal that really has none."], "caution": "The crystal's structure or ground state is in some doubt; see the notes after the results.", "values": {"band_gap_eV": 4.12, "gap_type": "direct", "valence_top_at": "zone-boundary point k = (0, 1, 0.5)", "conduction_bottom_at": "zone-boundary point k = (0, 1, 0.5)", "least_direct_gap_eV": 4.12, "band_gap_with_spin_orbit_eV": null}, "structure": {"cell": {"a": 6.445, "b": 6.701, "c": 6.864}, "sites": [["Li", "4k", 0, 0, 0.1902], ["Zn", "2b", 0.5, 0, 0], ["Np", "2c", 0.5, 0, 0.5], ["F", "4i", 0, 0.2122, 0], ["F", "4j", 0, 0.1858, 0.5], ["F", "8o", 0.2927, 0, 0.2429]], "relaxed_in": "r²SCAN", "starting_structure": "a calculated one from the Alexandria database"}, "ground_state": {"method": "r²SCAN", "program": "dft", "energy_above_hull_meV_per_atom": null, "band_gap_eV": 1.91, "magnetic_order": "ferromagnetic", "kind_of_order_is_decided_in_this_method": false}, "notes_on_the_results": {"notes": ["Both edges belong to the majority spin.", "The valence bands are as high at a point near k = (0, 0.7, 0.47), to within 0.01 eV.", "The conduction bands are as low at the zone-boundary point k = (0, 1, 0), to within 0.01 eV.", "HSE06 was started in more than one way, since it can stay in whichever state of an open shell it begins with.", "The run that is given began from a filling of the orbitals that a search in PBEsol+U had found, with a U on the d or f orbitals in its semilocal first stage alone.", "It ends 19 meV per atom below the state that HSE06 reaches from r²SCAN's moments alone, on the same structure.", "The remaining notes are on the crystal's structure and ground state.", "The magnetic order is undecided, since the lowest states are too close to rank with confidence.", "The f electrons can settle in several states here, and a plain start needn't reach the lowest. So after a first relaxation and search of the magnetic orders, the DFT code searched for it, on coarse settings and with no symmetry imposed. The r²SCAN structure and order were then found again, starting from that search's orbitals. A lower state may still exist, as in a larger cell. The crystal isn't compared with competing phases, since their orbitals weren't searched in that way. The ground state wasn't run with spin–orbit coupling, since such a run can't be started from chosen orbitals here."]}, "run_times": {"this_property": ["HSE06 single point with band energies, 3 runs (12 atoms, 63 k-points, bands at 9 k-points, spin-polarised): 2.1 to 2.8 min each on 16 vCPUs (Intel Xeon), summing to 7.0 min.", "PBEsol+U single point (12 atoms, 32 k-points, spin-polarised): 12 s on 4 vCPUs (Intel Xeon).", "PBEsol+U single point (12 atoms, 32 k-points, spin-polarised): 6 s on 16 vCPUs (Intel Xeon).", "PBEsol+U search for the lowest filling of the orbitals (12 atoms, 32 k-points, spin-polarised, light settings): 1.8 min on 4 vCPUs (Intel Xeon).", "Together these used 2.0 vCPU-hours."]}}